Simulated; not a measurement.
{"compound": "Y2(C4H14NSi2)6", "formula": "C24H84N6Si12Y2", "g_per_mol": 971.8, "ligands_with_charges_guessed_from_their_bond_lengths": {"C4H14NSi2": "C[SiH](C)[N-][SiH](C)C, bound 3 by 1 H and 1 N, 1 by 1 N, 1 by 1 H and 1 N to 2 metal atoms, 1 by 2 H and 1 N to 2 metal atoms"}, "crystal": "The start is a measured structure (at 123 K, Dietrich et al., 2006, doi:10.1021/om060488y; COD 4074244). As it's used here, it's in P-1 and is made of molecules, with 2 C24H84N6Si12Y2 in a primitive cell.", "method": "Plane-wave PAW DFT in VASP 6.6.1, at 520 eV, without spin–orbit coupling. rev-vdW-DF2 relaxed the crystal, with its cell and in its starting symmetry unless a mode at Γ proved clearly unstable, and the free molecule. r²SCAN-D4, r²SCAN+rVV10 and, in all but the dearest crystals, PBE0-D4 are single points on those structures. The compound is taken to stay this crystal and to evaporate whole: melting, other crystal forms, the loss of a ligand and decomposition weren't calculated, so a value doesn't show that it can be sublimed. Each molecule is in a cube that keeps it over 9 Å from its images, with a dipole correction. The crystal's k-mesh is 2×2×1 for its energies, in a primitive cell of 10.9×11.0×25.0 Å, and repeats over at least 10.5 Å for its relaxation. PBE0's exact exchange is cut off at 7 Å in both phases. No other size of molecule was tried in the vapour. Every method shares rev-vdW-DF2's harmonic vibrations. The crystal has no thermal expansion or disorder, which overstates the entropy of sublimation and the pressure. The gas is ideal, with one conformer and any mirror image. Above its melting point the real pressure is the liquid's, which is lower. The vibrations come from finite differences, of 0.015 Å in the gas and 0.015 Å in the crystal, in a cell of 256 atoms at one k-point, with Phonopy and no dipole–dipole correction. Imaginary modes count as real, and none as under 8 cm⁻¹. By our own approximation, each group that can turn has a weak further spring, so that its entropy tends to a free rotor's and doesn't grow without limit.", "known_errors": ["In a check against measurements, rev-vdW-DF2 met our marks for enthalpies and temperatures, but missed our mark for changes between like compounds. They're mostly halides, carbonyls, cyclopentadienyls and β-diketonates, with no amide or alkoxide. Some vibrations, single points and gases' shapes were redone after its first scores.", "On 69 measured crystals the enthalpy's mean error was 13% in rev-vdW-DF2, 13% in r²SCAN-D4, 19% in r²SCAN+rVV10 and 11% in PBE0-D4, with biases of +8%, +3%, +17% and +3%. Part of that is the measurements', as two of one compound differ by 13% on average, in the 39 that have several. In rev-vdW-DF2 the change between 92 like pairs was off by 14 kJ/mol (81% of its mean size), with the right sign in 40 of the 53 changes of 10 kJ/mol or more.", "On 29, the kelvins at which a measured pressure is reached were off by 8%, 12%, 8% and 12%, in that order of methods, and the pressures by a mean 1.0, 1.6, 1.0 and 1.7 powers of ten. For the 16 metal-organics, hypothetical packings included, log10 of the calculated pressure over the measured one averaged +1.2, +1.9, +0.1 and +2.4, and 9 M(acac)3's entropies of sublimation were 12 to 20% too high, which r²SCAN+rVV10's high enthalpies offset.", "Hypothetical packings were off by 24% in 25 enthalpies and 15% in 6 temperatures, in rev-vdW-DF2. The worst temperature, ZrBr4's, was off by -44%.", "A second DFT program, our DFT code, repeated 44 early crystals' static energies on the same structures. It differed by a mean 1.5% in r²SCAN+rVV10, but was always lower in rev-vdW-DF2: by 4 to 7% for compounds with carbon, and by up to 18% for halides.", "In small crystals, 680 eV (six tested) or finer grids (five) moved the static energies by 0.6% at most. Another 3 Å on the least vacuum and the mesh's least repeat (eleven) moved them by up to 0.3%, or 2% in SbI3. A larger cell for the vibrations moved six crystals' entropies by up to 1.6%, and their lowest optical modes by up to 7%, but in 39 whose first cell had forces of over 0.04 eV/Å it moved the entropy by up to 6%, and in 17 of those a low mode by 10 to 58%. ", "For a random 30 early molecules of over 35 atoms, a longer search of the gas's shapes, from another seed, gained at most 0.6 kJ/mol (0.3% of the static energy). "], "spin": {"net_unpaired_electrons": "0", "about": "No other spin of the crystal's own molecule was calculated. The monomer's spin was chosen separately."}, "sublimation": [{"change": "Y2(C4H14NSi2)6, crystal → Y2(C4H14NSi2)6, gas", "static_energy_kJ_per_mol": {"rev-vdW-DF2": 201.0, "r²SCAN-D4": 170.3, "r²SCAN+rVV10": 196.6, "PBE0-D4": 169.5, "range": "31.5 kJ/mol, 17% of their mean size"}, "enthalpy_at_298_K_kJ_per_mol": {"rev-vdW-DF2": 198.8, "r²SCAN-D4": 168.2, "r²SCAN+rVV10": 194.5, "PBE0-D4": 167.4, "range": "31.4 kJ/mol, 17% of their mean size"}, "entropy_at_298_K_and_1_bar_J_per_mol_K": 289, "zero_point_change_kJ_per_mol": -3.1}, {"change": "1/2 Y2(C4H14NSi2)6, crystal → YC12H42N3Si6 (the monomer), gas", "static_energy_kJ_per_mol": {"rev-vdW-DF2": 170.6, "r²SCAN-D4": 153.3, "r²SCAN+rVV10": 172.5, "PBE0-D4": 160.5, "range": "19.2 kJ/mol, 12% of their mean size"}, "enthalpy_at_298_K_kJ_per_mol": {"rev-vdW-DF2": 163.2, "r²SCAN-D4": 145.9, "r²SCAN+rVV10": 165.1, "PBE0-D4": 153.1, "range": "19.2 kJ/mol, 12% of their mean size"}, "entropy_at_298_K_and_1_bar_J_per_mol_K": 336, "zero_point_change_kJ_per_mol": -11.5}], "vapour_pressure_over_the_crystal": {"°C": [25, 100, 150, 200], "log10_Pa": {"r²SCAN-D4": [-3.0, 2.1, 6.4], "r²SCAN+rVV10": [-6.4, -0.6, 2.1, 4.3], "PBE0-D4": [-4.3, 1.1, 3.6, 5.6]}, "K_at_which_it_is_133_Pa_(1_Torr)": {"rev-vdW-DF2": 418, "r²SCAN-D4": 373, "r²SCAN+rVV10": 423, "PBE0-D4": 392, "range": "50 K, 12% of their mean size"}, "share_of_the_molecules_there": {"Y2(C4H14NSi2)6": {"rev-vdW-DF2": 1.2e-07, "r²SCAN-D4": 2.6e-06, "r²SCAN+rVV10": 7.9e-07, "PBE0-D4": 4.3e-05}, "YC12H42N3Si6 (the monomer)": {"rev-vdW-DF2": 1.0, "r²SCAN-D4": 1.0, "r²SCAN+rVV10": 1.0, "PBE0-D4": 1.0}}}, "parts_of_the_first_static_energy_kJ_per_mol": {"parting_the_rigid_molecules_in_rev-vdW-DF2": 218.4, "their_relaxing_in_the_gas_in_rev-vdW-DF2": -17.4, "the_D4_term_of_r²SCAN-D4": 136.6, "the_D4_term_of_PBE0-D4": 209.0}, "in_rev-vdW-DF2": {"mean_bonds_Å": {"measured": {"Y–N": 2.364, "Y to Y (bridged, and perhaps no bond)": 3.67}, "relaxed_crystal": {"Y–N": 2.361, "Y to Y (bridged, and perhaps no bond)": 3.652}, "gas": {"Y–N": 2.362, "Y to Y (bridged, and perhaps no bond)": 3.636}}, "crystal": {"density_g_per_cm3": 1.257, "short_contacts_between_molecules_Å": {"H···H": 2.18, "Si···H": 3.18, "C···H": 2.8}, "lowest_optical_modes_at_Γ_cm-1": "19 19 22 26 27 32 35 35 37 41 42 42", "space_group": "P-1", "hall_symbol": "-P 1", "cell_Å_and_degrees": [10.905, 11.022, 25.012, 78.973, 79.604, 60.983], "fractional_sites": "Y 0.0673 0.3456 0.3170; Y 0.1285 0.4842 0.1757; Si 0.3997 0.0402 0.3589; Si 0.7857 0.4354 0.4328; Si 0.4048 0.3212 0.0720; Si 0.0651 0.8318 0.1098; Si 0.0596 0.1858 0.2114; Si 0.2120 0.2944 0.4184; Si 0.9195 0.1757 0.3747; Si 0.9608 0.6680 0.3022; Si 0.4160 0.1988 0.1911; Si 0.9789 0.6428 0.0710; Si 0.8350 0.4842 0.2081; Si 0.2641 0.5587 0.2541; N 0.2517 0.1991 0.3650; N 0.8974 0.3363 0.3819; N 0.3276 0.3176 0.1387; N 0.0542 0.6794 0.1160; N 0.0022 0.3568 0.2252; N 0.1090 0.5444 0.2675; C 0.3592 0.9079 0.3392; C 0.4936 0.9618 0.4231; C 0.7394 0.3281 0.4936; C 0.6133 0.5790 0.4092; C 0.4833 0.1482 0.0443; C 0.5458 0.3777 0.0641; C 0.2284 0.8223 0.0658; C 0.9048 0.9886 0.0822; C 0.1210 0.1561 0.1377; C 0.9233 0.1222 0.2333; C 0.1389 0.2348 0.4860; C 0.3535 0.3306 0.4344; C 0.7567 0.1673 0.3646; C 0.0130 0.0224 0.4260; C 0.8272 0.8143 0.2591; C 0.9951 0.7433 0.3557; C 0.4661 0.0100 0.1895; C 0.5811 0.2010 0.2016; C 0.7810 0.7389 0.0719; C 0.0469 0.6590 0.9968; C 0.6955 0.5471 0.2668; C 0.7608 0.4468 0.1547; C 0.4098 0.4289 0.2958; C 0.2516 0.7346 0.2544; H 0.3094 0.8659 0.3749; H 0.4559 0.8191 0.3238; H 0.2870 0.9546 0.3069; H 0.5915 0.8646 0.4154; H 0.4280 0.9345 0.4571; H 0.5230 0.0326 0.4368; H 0.6839 0.2777 0.4817; H 0.6672 0.3968 0.5245; H 0.8320 0.2459 0.5136; H 0.6285 0.6553 0.3770; H 0.5453 0.6362 0.4438; H 0.5559 0.5373 0.3928; H 0.5773 0.0692 0.0645; H 0.5165 0.1597 0.0001; H 0.4074 0.1065 0.0500; H 0.5052 0.4779 0.0805; H 0.5846 0.3911 0.0207; H 0.6368 0.2995 0.0861; H 0.3243 0.7403 0.0842; H 0.2326 0.9220 0.0602; H 0.2326 0.7960 0.0249; H 0.8970 0.9845 0.0393; H 0.8075 0.9941 0.1065; H 0.9072 0.0869 0.0837; H 0.0307 0.2061 0.1131; H 0.1719 0.0426 0.1354; H 0.1968 0.1950 0.1195; H 0.8254 0.1982 0.2540; H 0.9644 0.0254 0.2619; H 0.8959 0.0993 0.1974; H 0.0529 0.2130 0.4822; H 0.0990 0.3160 0.5137; H 0.2236 0.1391 0.5054; H 0.3856 0.2775 0.4754; H 0.3135 0.4433 0.4354; H 0.4475 0.2941 0.4046; H 0.6938 0.1715 0.4047; H 0.7830 0.0684 0.3499; H 0.6890 0.2543 0.3362; H 0.1073 0.0208 0.4368; H 0.9424 0.0233 0.4636; H 0.0464 0.9247 0.4088; H 0.8727 0.8807 0.2353; H 0.7343 0.8803 0.2855; H 0.7913 0.7780 0.2300; H 0.8997 0.7866 0.3848; H 0.0822 0.6648 0.3794; H 0.0193 0.8292 0.3370; H 0.3817 0.9945 0.1788; H 0.4979 0.9496 0.2296; H 0.5580 0.9669 0.1588; H 0.6660 0.1451 0.1704; H 0.6168 0.1482 0.2421; H 0.5660 0.3085 0.1971; H 0.7251 0.7546 0.1132; H 0.7450 0.6815 0.0523; H 0.7488 0.8423 0.0476; H 0.0097 0.7712 0.9824; H 0.0023 0.6201 0.9720; H 0.1625 0.6046 0.9893; H 0.6794 0.4614 0.2919; H 0.5947 0.6257 0.2508; H 0.7213 0.5961 0.2943; H 0.8302 0.4258 0.1162; H 0.6594 0.5388 0.1454; H 0.7399 0.3572 0.1693; H 0.3943 0.4679 0.3352; H 0.5113 0.4195 0.2747; H 0.4159 0.3245 0.3041; H 0.1562 0.8220 0.2381; H 0.3429 0.7390 0.2283; H 0.2568 0.7504 0.2960; H 0.5068 0.0572 0.3147; H 0.8543 0.5056 0.4534; H 0.2926 0.4251 0.0364; H 0.0720 0.8586 0.1656; H 0.1833 0.0965 0.2441; H 0.3079 0.2524 0.2413; H 0.0938 0.4343 0.3956; H 0.0224 0.1467 0.3224; H 0.8927 0.5782 0.3334; H 0.0198 0.4886 0.0927; H 0.8618 0.6075 0.1834; H 0.3102 0.5266 0.1945"}, "gas": {"Y2(C4H14NSi2)6": {"search": "The learned potential OrbMol-v2 relaxed 56 shaken starts, with any groups turned, and no other isomer tried. DFT relaxed the shape that it has in the crystal's start, and the potential's lowest. The first ended lower, by 1.3 kJ/mol.", "ligand_atoms_at_bonding_distance": "Y has 3 H and 4 N (×2)", "dipole_D": 1.65, "symmetry_within_0.3_Å": {"symmetry_number": 1, "is_chiral": true}, "lowest_modes_cm-1": "18 22 26 35 37 41 46 49 52 54 55 59", "structure_Å": "Y -1.201 1.007 -0.701; Y 1.365 -1.008 0.904; Si -1.987 -0.331 -4.090; Si -3.508 3.659 0.365; Si 3.863 -3.137 -0.540; Si 1.496 -2.683 4.178; Si 2.057 1.517 -1.657; Si -3.905 0.190 -1.824; Si -1.545 3.759 -1.982; Si -1.889 0.274 2.253; Si 1.255 -2.403 -1.929; Si 3.646 -0.920 2.927; Si 1.677 2.143 1.252; Si -1.364 -2.436 1.035; N -2.317 0.210 -2.484; N -2.242 3.013 -0.612; N 2.376 -2.265 -0.645; N 2.126 -1.701 2.912; N 1.217 1.212 -0.149; N -1.054 -0.725 1.098; C -0.743 0.741 -5.007; C -3.528 -0.396 -5.180; C -4.506 5.005 -0.509; C -2.928 4.428 1.990; C 4.551 -3.662 -2.216; C 3.690 -4.674 0.532; C 1.321 -4.491 3.679; C 2.510 -2.619 5.768; C 3.753 0.722 -1.808; C 2.308 3.346 -2.061; C -5.085 1.568 -2.308; C -4.913 -1.402 -2.002; C -0.709 5.416 -1.662; C -2.569 3.941 -3.549; C -1.056 0.612 3.897; C -3.681 -0.175 2.596; C 1.820 -1.872 -3.641; C 0.467 -4.101 -2.125; C 3.877 0.491 4.153; C 5.177 -2.003 3.043; C 0.578 3.603 1.666; C 3.455 2.754 1.302; C -2.357 -3.038 -0.425; C -2.080 -3.227 2.578; H -1.139 1.760 -5.143; H -0.557 0.315 -6.008; H 0.223 0.819 -4.490; H -3.250 -0.763 -6.183; H -3.972 0.605 -5.307; H -4.306 -1.069 -4.789; H -3.877 5.877 -0.757; H -5.308 5.362 0.158; H -4.980 4.654 -1.438; H -2.421 3.709 2.651; H -3.805 4.819 2.534; H -2.238 5.270 1.816; H 3.881 -4.363 -2.741; H 5.516 -4.176 -2.072; H 4.727 -2.799 -2.877; H 3.300 -4.417 1.528; H 4.656 -5.191 0.661; H 2.984 -5.387 0.072; H 0.816 -4.602 2.707; H 0.736 -5.045 4.433; H 2.308 -4.975 3.598; H 3.537 -2.989 5.617; H 2.569 -1.599 6.178; H 2.039 -3.257 6.533; H 4.466 1.207 -1.122; H 4.133 0.868 -2.834; H 3.739 -0.354 -1.588; H 1.611 4.009 -1.530; H 2.161 3.514 -3.141; H 3.335 3.657 -1.816; H -4.639 2.563 -2.193; H -5.991 1.520 -1.681; H -5.399 1.446 -3.358; H -5.685 -1.252 -2.774; H -5.439 -1.644 -1.064; H -4.309 -2.273 -2.289; H -1.484 6.191 -1.530; H -0.077 5.724 -2.511; H -0.093 5.406 -0.752; H -3.011 2.983 -3.857; H -3.383 4.672 -3.413; H -1.929 4.305 -4.370; H -1.078 -0.288 4.531; H -1.609 1.411 4.420; H -0.008 0.925 3.796; H -4.226 0.736 2.893; H -4.190 -0.589 1.713; H -3.758 -0.897 3.423; H 2.363 -0.917 -3.644; H 0.950 -1.780 -4.310; H 2.485 -2.645 -4.059; H 1.213 -4.787 -2.563; H -0.398 -4.072 -2.806; H 0.147 -4.525 -1.162; H 2.992 1.142 4.215; H 4.746 1.112 3.878; H 4.070 0.082 5.158; H 5.340 -2.304 4.091; H 6.071 -1.448 2.714; H 5.097 -2.910 2.429; H 0.943 4.502 1.142; H 0.612 3.815 2.748; H -0.470 3.451 1.375; H 4.192 1.960 1.118; H 3.654 3.178 2.300; H 3.614 3.559 0.567; H -3.421 -2.828 -0.239; H -2.249 -4.129 -0.536; H -2.067 -2.557 -1.370; H -1.632 -2.853 3.509; H -1.898 -4.314 2.534; H -3.170 -3.077 2.620; H -1.436 -1.738 -4.055; H -4.466 2.559 0.741; H 4.903 -2.247 0.081; H 0.118 -2.206 4.554; H 1.142 0.913 -2.686; H 0.159 -1.413 -1.459; H -3.573 0.387 -0.337; H -0.463 2.722 -2.324; H -1.906 1.599 1.501; H 3.622 -0.289 1.516; H 1.523 1.114 2.361; H 0.059 -2.997 0.890"}, "YC12H42N3Si6 (the monomer)": {"search": "The learned potential OrbMol-v2 relaxed 48 shaken starts, with its groups turned and its ligands swung about the metal. DFT relaxed the shape that it has in the crystal's start, and the potential's lowest. The second ended lower, by 2.9 kJ/mol.", "net_unpaired_electrons": 0, "ligand_atoms_at_bonding_distance": "Y has 4 H and 3 N", "dipole_D": 2.62, "symmetry_within_0.3_Å": {"symmetry_number": 1, "is_chiral": true}, "lowest_modes_cm-1": "19 19 25 33 35 43 44 45 52 60 61 66", "structure_Å": "Y -0.234 -0.087 0.311; Si 2.303 -2.559 -0.685; Si -2.804 -1.211 -0.847; Si 1.632 2.999 0.687; Si 1.227 -1.995 2.091; Si -0.664 0.524 -2.665; Si -1.100 2.291 1.927; N 1.360 -1.636 0.426; N -1.609 -0.203 -1.471; N 0.273 1.979 0.971; C 3.224 -1.464 -1.904; C 1.223 -3.771 -1.641; C -2.983 -2.897 -1.645; C -4.477 -0.414 -0.570; C 1.279 4.283 -0.645; C 3.118 1.975 0.160; C 0.694 -3.741 2.523; C 2.656 -1.452 3.175; C -1.246 2.215 -3.225; C -0.228 -0.544 -4.143; C -2.302 3.579 1.277; C -0.797 2.540 3.761; H 2.526 -0.841 -2.488; H 3.805 -2.075 -2.614; H 3.921 -0.789 -1.384; H 1.813 -4.368 -2.356; H 0.446 -3.234 -2.210; H 0.713 -4.468 -0.957; H -3.374 -2.792 -2.670; H -3.683 -3.535 -1.082; H -2.014 -3.414 -1.703; H -5.144 -1.065 0.016; H -4.967 -0.210 -1.536; H -4.370 0.543 -0.037; H 1.047 3.792 -1.604; H 2.147 4.944 -0.803; H 0.418 4.916 -0.375; H 3.358 1.192 0.897; H 4.009 2.612 0.040; H 2.931 1.478 -0.806; H 1.493 -4.455 2.260; H -0.212 -4.027 1.967; H 0.490 -3.848 3.600; H 3.561 -2.028 2.920; H 2.442 -1.612 4.244; H 2.882 -0.385 3.022; H -2.190 2.126 -3.788; H -0.506 2.702 -3.881; H -1.426 2.873 -2.361; H -1.130 -0.746 -4.744; H 0.504 -0.042 -4.796; H 0.195 -1.512 -3.834; H -2.552 3.385 0.222; H -1.856 4.585 1.339; H -3.238 3.591 1.859; H -0.256 3.486 3.930; H -1.742 2.585 4.325; H -0.183 1.725 4.171; H 3.330 -3.372 0.065; H -2.211 -1.457 0.576; H 1.999 3.747 1.945; H 0.029 -1.073 2.464; H 0.646 0.752 -1.870; H -1.830 0.925 1.788"}}}, "run_times": ["r²SCAN single point on a molecule, to choose its spin, in VASP (128 atoms): 162 s on 32 vCPUs (Intel Xeon).", "rev-vdW-DF2 relaxation of a crystal and its cell in VASP (256 atoms): 1,052 s on 32 vCPUs (Intel Xeon).", "rev-vdW-DF2 force constants of a crystal by finite differences in VASP, 24 runs (256 atoms): 2,300 to 5,343 s each on 32 vCPUs (AMD EPYC, Intel Xeon).", "phonons and free energies from the force constants, in Phonopy (256 atoms): 15 s on 4 vCPUs (Intel Xeon).", "single points on a crystal, up to r²SCAN+rVV10, in VASP (256 atoms): 2,098 s on 32 vCPUs (AMD EPYC).", "single points on a crystal, up to PBE0, in VASP (256 atoms): 16,261 s on 32 vCPUs (AMD EPYC).", "rev-vdW-DF2 single point on a molecule in its crystal's shape, in VASP (128 atoms): 286 s on 32 vCPUs (AMD EPYC).", "a search of a molecule's shapes, with the learned potential OrbMol-v2, 3 runs (64 to 128 atoms): 342 to 545 s each on 8 vCPUs (Intel Xeon).", "rev-vdW-DF2 relaxation of a molecule in VASP, 2 runs (128 atoms): 1,903 to 3,893 s each on 32 vCPUs (AMD EPYC, Intel Xeon).", "rev-vdW-DF2 force constants of a molecule by finite differences in VASP, 55 runs (128 atoms): 1,475 to 2,570 s each on 32 vCPUs (AMD EPYC, Intel Xeon).", "single points on a molecule, up to r²SCAN+rVV10, in VASP (128 atoms): 1,098 s on 32 vCPUs (AMD EPYC).", "single points on a molecule, up to PBE0, in VASP (128 atoms): 983 s on 32 vCPUs (AMD EPYC).", "r²SCAN single point on a molecule, to choose its spin, in VASP (64 atoms): 86 s on 16 vCPUs (Intel Xeon).", "rev-vdW-DF2 relaxation of a molecule in VASP, 2 runs (64 atoms): 1,028 to 2,977 s each on 16 vCPUs (AMD EPYC, Intel Xeon).", "rev-vdW-DF2 force constants of a molecule by finite differences in VASP, 13 runs (64 atoms): 2,211 to 3,411 s each on 16 vCPUs (AMD EPYC).", "single points on a molecule, up to r²SCAN+rVV10, in VASP (64 atoms): 749 s on 16 vCPUs (AMD EPYC).", "single points on a molecule, up to PBE0, in VASP (64 atoms): 1,271 s on 16 vCPUs (AMD EPYC)."]}